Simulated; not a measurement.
{"formula": "TiF", "space_group": "R-3m", "property": "magnetic ground state among collinear orders", "method": {"name": "r²SCAN+U+rVV10 (U = 1.4 eV on Ti)", "program": "dft", "known_error": "On oxides and halides with a U in our tests, it told rightly whether a magnet has a net moment or is an antiferromagnet in 158 of 184, missed measured ordered moments by 0.3 μB on average, and gave an order to 10 of 11 that really have none. Its competing phases and elements may have used any of our builds. Put on one zero, their energies agreed within 0.13 meV per atom in nine of ten, but about one magnetic run in fifty ended in another state."}, "notes": ["The moments are spins alone, and a site's is that within a sphere whose radius is about 0.4 of its atom's shortest bond.", "A U can give moments to a compound with one d electron that really has none, as it does the metal SrVO₃, and VO₂, whose ions really pair."], "caution": "Some of these results are doubtful; see the notes after them.", "structure": {"cell": {"a": 2.978, "c": 20.942}, "sites": [["Ti", "6c", 0, 0, 0.2207], ["F", "6c", 0, 0, 0.3878]], "relaxed_in": "r²SCAN+U+rVV10 (U = 1.4 eV on Ti)", "starting_structure": "a calculated one from the Alexandria database"}, "values": {"magnetic_order": "antiferromagnetic", "kind_of_order_is_decided_in_this_method": true, "net_moment_μB_per_formula_unit": 0.0, "site_moments_μB": {"Ti": [0.8, -0.8]}, "list_of_orders": [{"order": "the ground state's order (spins opposed in all of the Ti–Ti pairs at 2.74 Å and all at 5.04 Å)", "energy_meV_per_magnetic_atom": -24}, {"order": "spins opposed in all of the Ti–Ti pairs at 2.74 Å and none at 5.04 Å (0.6 μB on Ti)", "energy_meV_per_magnetic_atom": -24}, {"order": "spins opposed in 2/3 of the Ti–Ti pairs at 2.74 Å and 2/3 at 5.04 Å (0.3 μB on Ti)", "energy_meV_per_magnetic_atom": -10.9}, {"order": "spins opposed in 2/3 of the Ti–Ti pairs at 2.74 Å and 1/3 at 5.04 Å (0.3 μB on Ti)", "energy_meV_per_magnetic_atom": -10.5}, {"order": "no moments", "energy_meV_per_magnetic_atom": 0}]}, "ground_state": {"method": "r²SCAN+U+rVV10", "program": "dft", "energy_above_hull_meV_per_atom": 289}, "notes_on_the_results": {"notes": ["By their coarse meshes of k-points, the list's energies can be several meV off.", "In r²SCAN+rVV10 the crystal comes out with no moments instead.", "The lowest calculated mixture of competing phases rests on the fitted energy of Ti, with which that metal's compounds are usually off by 0.1 eV for each of its atoms, and seldom by over 0.3. Alloys and other metal-rich compounds of Ti are left out in r²SCAN+U+rVV10, and one of them might lower the mixture.", "Spins are opposed in all of the Ti–Ti pairs at 2.84 Å and in none at 2.98 Å. The spins form alternating (001) layers, 2.3 to 4.7 Å apart.", "This is the lowest state found from ten collinear starts. The list's distances and energies, per Ti, are from rougher runs with fewer k-points, on the structure relaxed from parallel spins. With the two compared states relaxed and with the full k-points, this state lies 45 meV per Ti below the state without moments.", "The electrons with a U may settle in several states, and this is the lowest that a search found in this cell.", "The crystal comes out as a metal with its U, which suits insulators: a U favours moments, and an order of charges or orbitals that would open a gap can be missed."]}}